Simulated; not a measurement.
{"formula": "BaSrMnS3", "space_group": "Cmcm", "property": "altermagnetism and spin splitting", "method": {"name": "r²SCAN+rVV10", "program": "dft", "known_error": "Its classing of a given order agreed with a second analysis for all 137 antiferromagnets in our tests, so it is as sure as the calculated order and structure."}, "notes": ["In the calculated order, spins are opposed in all of the Mn–Mn pairs at 4.19 Å and in none at 5.69 Å. The real crystal's pattern can be another.", "The remaining notes are on the crystal's structure and ground state.", "Without a U, the gap in r²SCAN+rVV10 of a compound with moments on an open d shell can be several times too narrow.", "r²SCAN+rVV10 can choose the wrong magnetic order, or give one to a crystal that really has none."], "values": {"is_altermagnet": false, "largest_spin_moment_within_a_sphere_μB": 4.03}, "structure": {"cell": {"a": 4.187, "b": 13.604, "c": 11.254}, "sites": [["Ba", "4c", 0, 0.2522, 0.25], ["Sr", "4a", 0, 0, 0], ["Mn", "4c", 0, 0.5313, 0.25], ["S", "4c", 0, 0.9337, 0.25], ["S", "8f", 0, 0.3624, 0.584]], "relaxed_in": "r²SCAN+rVV10", "starting_structure": "a calculated one from the Open Quantum Materials Database"}, "ground_state": {"method": "r²SCAN+rVV10", "program": "dft", "energy_above_hull_meV_per_atom": 59, "magnetic_order": "antiferromagnetic"}, "notes_on_the_results": {"notes": ["It isn't an altermagnet, since a translation takes one spin's atoms to the other's, which makes the two spins' bands the same at every k-point. None of the orders that were searched is one."]}}